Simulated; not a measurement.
{"formula": "Mg2ScUN4", "space_group": "P2/m", "property": "relaxed structure and formation energy", "method": {"name": "r²SCAN", "program": "dft", "known_error": "On compounds of Pa to Cm in our tests, with or without rVV10, it missed over 50 measured formation enthalpies by 0.07 to 0.08 eV per atom and 147 volumes by 2.2% on average. Its competing phases and elements may have used any of our builds. Put on one zero, their energies agreed within 0.13 meV per atom in nine of ten, but about one magnetic run in fifty ended in another state."}, "notes": ["A learned potential took the relaxation's first steps, and DFT finished it. No distortion of lower symmetry was looked for, except any that an order of spins or orbitals brings, so the crystal may be unstable against one.", "The values with spin–orbit coupling rest on a further run, with no atom moved and the spins started along c. All the others leave it out. With Pa to Cm we haven't tested the coupling's effect on the formation energy against measurement, and it can differ much between functionals and between programs.", "The hull is built from a list of measured and predicted phases of these elements, in the same method. Most of those were relaxed by a learned potential and then loosely by DFT, which in a few left the potential's cell as it was.", "In our tests the cohesive energies of 22 transition metals missed by 0.4 eV per atom on average, and a compound carries its elements' errors in proportion.", "In our tests the cohesive energies of Th to Cm missed by up to 1 eV per atom.", "A label such as Mg1 counts that element's sites, in the structure's order.", "Our list of phases has no other structure of this formula, so none was compared.", "A partly filled 5f shell has several states in r²SCAN, and a calculation can end in one that is up to 0.1 eV per atom above the lowest, with another gap and another ranking of the magnetic orders. In our tests against measurement, r²SCAN bound U₂N₃ too strongly, by 0.12 to 0.15 eV per atom, though it had UN's formation energy right.", "The moments on uranium are the spins alone, without the orbital moment, which opposes the spin and is usually as large or larger. The real moments on uranium, and their order, may be quite different, or they may vanish.", "Uranium has no stable isotope, so this crystal is radioactive.", "Its gap is called direct or indirect in the zone of the magnetic cell, which is twice as large as the crystal's primitive cell and folds its bands. r²SCAN puts the filled 5f levels of uranium too high and the empty ones too low, so the real gap may be much wider than r²SCAN's.", "With spin–orbit coupling a gap in r²SCAN is usually too narrow, so it needn't be nearer the real one than the gap without.", "r²SCAN can choose the wrong magnetic order, or give one to a crystal that really has none."], "structure": {"cell": {"a": 5.447, "b": 3.325, "c": 5.613, "beta": 108.64}, "sites": [["Mg", "1a", 0, 0, 0], ["Mg", "1f", 0, 0.5, 0.5], ["Sc", "1e", 0.5, 0.5, 0], ["U", "1g", 0.5, 0, 0.5], ["N", "2m", 0.2663, 0, 0.7495], ["N", "2n", 0.2562, 0.5, 0.2511]], "relaxed_in": "r²SCAN", "before_relaxation": {"source": "a calculated one from the Alexandria database", "space_group": "P2/m", "cell": {"a": 5.472, "b": 3.331, "c": 5.646, "beta": 108.81}, "sites": [["Mg", "1a", 0, 0, 0], ["Mg", "1f", 0, 0.5, 0.5], ["Sc", "1e", 0.5, 0.5, 0], ["U", "1g", 0.5, 0, 0.5], ["N", "2m", 0.2667, 0, 0.7481], ["N", "2n", 0.2575, 0.5, 0.2519]]}}, "values": {"formation_energy_eV_per_atom": -1.516, "energy_above_hull_meV_per_atom": 31, "cohesive_energy_eV_per_atom": 5.52, "band_gap_eV": 1.1, "gap_is_direct": true, "least_direct_gap_eV": 1.1, "density_g_per_cm3": 6.68, "volume_Å3_per_atom": 12.04, "magnetic_order": "antiferromagnetic", "kind_of_order_is_decided_in_this_method": true, "net_moment_μB_per_formula_unit": 0.0, "formation_energy_with_spin_orbit_eV_per_atom": -1.536, "band_gap_with_spin_orbit_eV": 0.9, "dimensions_of_bonding": 3, "is_polar": false, "nearest_neighbours_Å": {"U–N": 2.17, "Sc–N": 2.22, "Mg–N": 2.27}, "neighbours": {"Mg1": "6 N (2 at 2.32 and 4 at 2.33 Å) [MgN₆ octahedron]", "Mg2": "6 N (2 at 2.27 and 4 at 2.35 Å) [MgN₆ octahedron]", "Sc": "6 N (2 at 2.22 and 4 at 2.28 Å), 6 Mg (4 at 3.19 and 2 at 3.23 Å), 4 U at 3.26 Å and 2 Sc at 3.32 Å [ScN₆ octahedron, angles 86 to 94°]", "U": "6 N (2 at 2.17 and 4 at 2.30 Å), 6 Mg (4 at 3.19 and 2 at 3.23 Å), 4 Sc at 3.26 Å and 2 U at 3.32 Å [UN₆ octahedron]", "N1": "1 U at 2.17 Å, 2 Sc at 2.28 Å and 3 Mg (1 at 2.32 and 2 at 2.35 Å)", "N2": "1 Sc at 2.22 Å, 3 Mg (1 at 2.27 and 2 at 2.33 Å) and 2 U at 2.30 Å"}, "shortest_distances_of_other_pairs_Å": {"Mg–Mg": 3.26}, "lowest_mixture_of_other_formulas": [{"formula": "Mg3UN4", "space_group": "I4/mmm", "share_of_atoms": 0.667, "formation_energy_eV_per_atom": -1.314, "structure_is_by_analogy": true}, {"formula": "ScN", "space_group": "Fm-3m", "share_of_atoms": 0.25, "formation_energy_eV_per_atom": -2.18, "structure_is_from": "the Materials Project"}, {"formula": "UN", "space_group": "R-3m", "share_of_atoms": 0.083, "formation_energy_eV_per_atom": -1.516, "structure_is_from": "the Materials Project"}], "energy_above_that_mixture_meV_per_atom": 31}, "notes_on_the_results": {"notes": ["Through its 6 N, Mg1 shares edges with 6 Mg, 4 Sc and 2 U, and corners with 6 U. Through its 6 N, Mg2 shares edges with 6 Mg, 2 Sc and 4 U, and corners with 6 Sc. Through its 6 N, Sc shares edges with 6 Mg, 2 Sc and 4 U, and corners with 6 Mg. Through its 6 N, U shares edges with 6 Mg, 4 Sc and 2 U, and corners with 6 Mg.", "The formation energy is relative to hcp Mg, hcp Sc (ferromagnetic in r²SCAN, unlike the real metal; the moments lower that metal by about 40 meV per Sc atom), α-U and N₂ molecules."]}, "run_times": {"relaxation_and_ground_state": ["The learned potential PET-OMat, first guess at the structure, which DFT may not use (8 atoms): 8 s on 4 vCPUs (AMD EPYC).", "r²SCAN single point, 15 runs: from 9 s (8 atoms, 120 k-points, spin-polarised, light settings) to 31 s (16 atoms, 64 k-points, spin-polarised, light settings) on 4 vCPUs (Intel Xeon), summing to 4.9 min.", "r²SCAN single point, 3 runs (spin-polarised): from 6 s (32 atoms, 32 k-points, light settings) to 13 s (8 atoms, 432 k-points) on 16 vCPUs, summing to 26 s.", "r²SCAN relaxation, 2 runs (spin-polarised): 56 s (8 atoms, 210 k-points, 7 steps) and 80 s (16 atoms, 192 k-points, 6 steps) on 16 vCPUs (Intel Xeon).", "r²SCAN single point with band energies, 2 runs (16 atoms, 192 k-points, spin-polarised): 11 s (bands at 58 k-points) and 24 s (bands at 123 k-points) on 16 vCPUs.", "r²SCAN single point with band energies (16 atoms, 36 k-points, bands at 13 k-points, spin-polarised): 39 s on 4 vCPUs (Intel Xeon).", "r²SCAN+SOC single point with band energies, 2 runs (16 atoms, 36 k-points): 18 s (bands at 13 k-points) and 24 s (with a search for the band edges over many further k-points) on 16 vCPUs (Intel Xeon).", "Together these used 86 vCPU-minutes."]}}